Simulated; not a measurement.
{"formula": "C20H32Cl9In3P4", "space_group": "P1", "property": "relaxed structure and formation energy", "method": {"name": "r²SCAN+rVV10", "program": "dft", "known_error": "On molecular and organic crystals with hydrogen in our tests, none with a Hubbard U, it put 14 formation energies 0.1 eV per atom below their measured enthalpies, and made volumes 5% too small, on average. Its competing phases and elements may have used any of our builds. Put on one zero, their energies agreed within 0.13 meV per atom in nine of ten, but about one magnetic run in fifty ended in another state."}, "notes": ["The hull is built from a list of measured and predicted phases of these elements, in the same method. Most of those were relaxed by a learned potential and then loosely by DFT, which in a few left the potential's cell as it was.", "The formation energy leaves out zero-point energy, which matters with so much hydrogen.", "An organic compound can lie far above the hull and still keep, since its bonds change only over high barriers.", "The groups are judged by their atoms' distances, and leave out bonds to metals.", "A label such as In1 counts that element's sites, in the structure's order.", "Our list of phases has no other structure of this formula, so none was compared.", "The gap in r²SCAN+rVV10 is typically 20 to 30% too narrow, by our tests."], "structure": {"cell": {"a": 8.029, "b": 9.342, "c": 12.77, "alpha": 102.39, "beta": 93.37, "gamma": 93.09}, "sites": [["In", "1a", 0.0053, 0.0007, 0.003], ["In", "1a", 0.0903, 0.482, 0.5936], ["In", "1a", 0.6742, 0.3988, 0.4385], ["C", "1a", 0.1429, 0.5563, 0.8944], ["C", "1a", 0.1432, 0.0798, 0.4893], ["C", "1a", 0.1827, 0.6696, 0.1954], ["C", "1a", 0.2445, 0.7975, 0.2673], ["C", "1a", 0.2607, 0.54, 0.1924], ["C", "1a", 0.2935, 0.2166, 0.7036], ["C", "1a", 0.3234, 0.2236, 0.2418], ["C", "1a", 0.3582, 0.3481, 0.7741], ["C", "1a", 0.3729, 0.0871, 0.7035], ["C", "1a", 0.3844, 0.7954, 0.3358], ["C", "1a", 0.402, 0.536, 0.2608], ["C", "1a", 0.4318, 0.6636, 0.8003], ["C", "1a", 0.4649, 0.666, 0.3338], ["C", "1a", 0.5014, 0.3457, 0.8412], ["C", "1a", 0.5141, 0.0865, 0.7714], ["C", "1a", 0.5788, 0.2161, 0.8402], ["C", "1a", 0.5947, 0.3173, 0.1298], ["C", "1a", 0.6185, 0.8005, 0.5481], ["C", "1a", 0.8159, 0.7528, 0.3605], ["C", "1a", 0.9419, 0.1298, 0.6755], ["P", "1a", 0.1091, 0.2093, 0.6122], ["P", "1a", 0.2638, 0.5213, 0.7776], ["P", "1a", 0.4947, 0.3613, 0.2554], ["P", "1a", 0.6502, 0.6721, 0.4242], ["H", "1a", 0.0389, 0.0825, 0.4309], ["H", "1a", 0.0445, 0.469, 0.8867], ["H", "1a", 0.0734, 0.6713, 0.1416], ["H", "1a", 0.0864, 0.6606, 0.8977], ["H", "1a", 0.1497, 0.9685, 0.5022], ["H", "1a", 0.1829, 0.8984, 0.2692], ["H", "1a", 0.2226, 0.562, 0.9676], ["H", "1a", 0.2596, 0.1151, 0.4593], ["H", "1a", 0.2095, 0.4407, 0.1366], ["H", "1a", 0.2416, 0.2226, 0.1704], ["H", "1a", 0.2522, 0.2469, 0.3128], ["H", "1a", 0.3231, -0.0148, 0.6505], ["H", "1a", 0.3757, 0.1167, 0.2338], ["H", "1a", 0.3774, 0.766, 0.7935], ["H", "1a", 0.4326, 0.8963, 0.3908], ["H", "1a", 0.495, 0.6795, 0.8803], ["H", "1a", 0.5215, 0.635, 0.7396], ["H", "1a", 0.504, 0.7643, 0.5796], ["H", "1a", 0.5025, 0.3104, 0.0622], ["H", "1a", 0.5542, 0.4465, 0.8944], ["H", "1a", 0.5747, -0.0145, 0.7711], ["H", "1a", 0.6099, 0.9119, 0.5355], ["H", "1a", 0.6484, 0.2111, 0.1238], ["H", "1a", 0.6899, 0.2164, 0.8927], ["H", "1a", 0.6951, 0.3997, 0.1277], ["H", "1a", 0.725, 0.7985, 0.605], ["H", "1a", 0.7849, 0.8618, 0.3506], ["H", "1a", 0.8298, 0.6831, 0.2817], ["H", "1a", 0.8253, 0.1243, 0.6261], ["H", "1a", 0.929, 0.1993, 0.7545], ["H", "1a", 0.9328, 0.7593, 0.4098], ["H", "1a", 0.9715, 0.0202, 0.685], ["Cl", "1a", 0.0032, 0.2528, 0.992], ["Cl", "1a", 0.1088, 0.741, 0.5871], ["Cl", "1a", 0.2877, 0.9392, 0.0036], ["Cl", "1a", 0.3828, 0.4389, 0.5174], ["Cl", "1a", 0.6562, 0.1392, 0.4429], ["Cl", "1a", 0.7865, 0.4786, 0.642], ["Cl", "1a", 0.8468, 0.8507, 0.8531], ["Cl", "1a", 0.8867, 0.9811, 0.1656], ["Cl", "1a", 0.9774, 0.4028, 0.3901]], "relaxed_in": "r²SCAN+rVV10", "before_relaxation": {"source": "a measured one from the Crystallography Open Database", "space_group": "P1", "cell": {"a": 8.047, "b": 9.393, "c": 12.944, "alpha": 101.94, "beta": 93.56, "gamma": 93.3}, "sites": [["In", "1a", 0, 0, 0], ["In", "1a", 0.0908, 0.4842, 0.5928], ["In", "1a", 0.6711, 0.4015, 0.4408], ["C", "1a", 0.1384, 0.5559, 0.8935], ["C", "1a", 0.1414, 0.0819, 0.4905], ["C", "1a", 0.1824, 0.6589, 0.193], ["C", "1a", 0.2474, 0.7969, 0.2638], ["C", "1a", 0.2684, 0.5379, 0.1939], ["C", "1a", 0.2944, 0.2201, 0.7052], ["C", "1a", 0.3344, 0.2239, 0.238], ["C", "1a", 0.3544, 0.3489, 0.7728], ["C", "1a", 0.3724, 0.0923, 0.7071], ["C", "1a", 0.3834, 0.7929, 0.334], ["C", "1a", 0.3974, 0.5379, 0.2619], ["C", "1a", 0.4294, 0.6629, 0.7994], ["C", "1a", 0.4664, 0.6639, 0.3349], ["C", "1a", 0.5014, 0.3469, 0.8409], ["C", "1a", 0.5164, 0.0969, 0.7744], ["C", "1a", 0.5724, 0.2115, 0.8393], ["C", "1a", 0.6074, 0.3329, 0.143], ["C", "1a", 0.6114, 0.797, 0.5443], ["C", "1a", 0.8264, 0.7509, 0.363], ["C", "1a", 0.9474, 0.1329, 0.674], ["P", "1a", 0.1102, 0.2139, 0.6118], ["P", "1a", 0.2612, 0.5215, 0.7749], ["P", "1a", 0.5002, 0.3633, 0.2581], ["P", "1a", 0.6485, 0.6721, 0.4235], ["H", "1a", 0.0372, 0.0633, 0.4449], ["H", "1a", 0.0515, 0.4767, 0.8877], ["H", "1a", 0.0837, 0.6544, 0.1479], ["H", "1a", 0.0859, 0.6487, 0.8978], ["H", "1a", 0.1739, 0.9906, 0.5085], ["H", "1a", 0.1973, 0.8861, 0.2618], ["H", "1a", 0.2123, 0.5614, 0.9573], ["H", "1a", 0.2294, 0.1214, 0.4531], ["H", "1a", 0.234, 0.4502, 0.1438], ["H", "1a", 0.2609, 0.2303, 0.176], ["H", "1a", 0.27, 0.2356, 0.3007], ["H", "1a", 0.3284, 0.0026, 0.663], ["H", "1a", 0.3807, 0.1277, 0.2259], ["H", "1a", 0.3835, 0.7581, 0.8022], ["H", "1a", 0.4232, 0.8799, 0.3825], ["H", "1a", 0.4915, 0.6632, 0.867], ["H", "1a", 0.5049, 0.6449, 0.7422], ["H", "1a", 0.5121, 0.7609, 0.5739], ["H", "1a", 0.5313, 0.3379, 0.082], ["H", "1a", 0.5496, 0.4344, 0.8861], ["H", "1a", 0.5738, 0.0104, 0.7712], ["H", "1a", 0.5937, 0.8933, 0.5292], ["H", "1a", 0.6513, 0.2359, 0.1324], ["H", "1a", 0.6645, 0.2074, 0.8881], ["H", "1a", 0.7004, 0.4072, 0.15], ["H", "1a", 0.7082, 0.8047, 0.5955], ["H", "1a", 0.8036, 0.8497, 0.3544], ["H", "1a", 0.841, 0.6896, 0.2937], ["H", "1a", 0.8459, 0.1127, 0.6261], ["H", "1a", 0.9254, 0.1993, 0.7397], ["H", "1a", 0.9289, 0.7563, 0.4093], ["H", "1a", 0.9827, 0.0408, 0.6903], ["Cl", "1a", 0.0015, 0.25, 0.9913], ["Cl", "1a", 0.1103, 0.7402, 0.5852], ["Cl", "1a", 0.2786, 0.9371, 0.0036], ["Cl", "1a", 0.3799, 0.4409, 0.5175], ["Cl", "1a", 0.6502, 0.1478, 0.4471], ["Cl", "1a", 0.7889, 0.4816, 0.6384], ["Cl", "1a", 0.8473, 0.858, 0.8546], ["Cl", "1a", 0.8856, 0.9809, 0.1593], ["Cl", "1a", 0.9725, 0.4044, 0.3941]]}}, "values": {"formation_energy_eV_per_atom": -0.351, "energy_above_hull_meV_per_atom": 64, "cohesive_energy_eV_per_atom": 4.22, "band_gap_eV": 3.57, "gap_is_direct": false, "least_direct_gap_eV": 3.67, "density_g_per_cm3": 1.89, "volume_Å3_per_atom": 13.7, "magnetic_order": "none", "covalent_groups_of_non_metals_per_formula_unit": {"C10H16P2": 2}, "dimensions_of_bonding": 1, "is_polar": true, "nearest_neighbours_Å": {"C–H": 1.08, "C–C": 1.39, "C–P": 1.81, "In–Cl": 2.37}, "neighbours": {"In1": "4 Cl (3 at 2.37 and 1 at 2.39 Å) [InCl₄ tetrahedron]", "In2 and In3": "4 Cl at 2.43 to 2.64 Å and 2 P at 2.61 to 2.62 Å [InCl₄P₂ octahedron, angles 79 to 105°]", "C1, C2, C7, C12, C17, C18, C19 and C20": "3 H at 1.09 Å and 1 P at 1.81 Å", "C3, C4, C5, C9, C10, C14, C15 and C16": "1 H at 1.08 Å and 2 C at 1.39 to 1.40 Å (C–C–C 120 to 121°)", "C6, C8, C11 and C13": "2 C at 1.40 to 1.41 Å (119° apart) and 1 P at 1.82 Å", "P1, P2, P3 and P4": "3 C at 1.81 to 1.82 Å and 1 In at 2.61 to 2.62 Å", "H1, H2, H3, H4, H5, H6, H7, H8, H9, H10, H11, H12, H13, H14, H15, H16, H17, H18, H19, H20, H21, H22, H23, H24, H25, H26, H27, H28, H29, H30, H31 and H32": "1 C at 1.08 to 1.09 Å", "Cl1, Cl2, Cl3, Cl5, Cl7 and Cl8": "1 In at 2.37 to 2.44 Å", "Cl4": "2 In at 2.61 and 2.62 Å (179° apart)", "Cl6 and Cl9": "2 In at 2.55 to 2.64 Å (92° apart)"}, "shortest_distances_of_other_pairs_Å": {"In–In": 3.74}, "lowest_mixture_of_other_formulas": [{"formula": "C4H12PCl", "space_group": "P6_3mc", "share_of_atoms": 0.706, "formation_energy_eV_per_atom": -0.318, "structure_is_by_analogy": true}, {"formula": "C", "share_of_atoms": 0.137}, {"formula": "InCl3", "space_group": "C2/m", "share_of_atoms": 0.124, "formation_energy_eV_per_atom": -1.461, "structure_is_by_analogy": true}, {"formula": "InP", "space_group": "F-43m", "share_of_atoms": 0.026, "formation_energy_eV_per_atom": -0.353, "structure_is_from": "the Materials Project"}, {"formula": "P", "share_of_atoms": 0.006}], "energy_above_that_mixture_meV_per_atom": 64}, "measured": ["Measured at 120 K: a = 8.047 Å, b = 9.393 Å, c = 12.944 Å, α = 101.94°, β = 93.56° and γ = 93.30° (Inorganic Chemistry, 2008; COD 4306166). The relaxed volume is 2.2% smaller. In the measured cell, the relaxed fractional coordinates put every atom but H within 0.22 Å of its measured place, and every H within 0.38 Å. A measured place of H is often rough, above all where it was found with X-rays, which hardly see H and put it too near the atom that it is bonded to. One C atom's 2 nearest C in the measured crystal lie at a mean of 1.37 Å, and in the relaxed one the same atoms lie at a mean of 1.40 Å. Either the calculation or the measurement may be at fault, since published coordinates are often much less sure than the cell."], "notes_on_the_results": {"notes": ["DFT reaches this structure both by itself and after a learned potential has taken the relaxation's first steps. No distortion of lower symmetry was looked for, except any that an order of spins or orbitals brings, so the crystal may be unstable against one.", "Through its 4 Cl, In1 shares no corner. Through their 4 Cl, In2 and In3 each share an edge with 1 In, and a corner with 1 In (In–Cl–In 179°). Through its 3 C, each P shares no corner.", "The strongest bonds, judged by their lengths, form chains and separate InCl₄ groups, and the shortest contact between those is H–H at 2.56 Å. That joins two of one kind of part, and not parts of different kinds. Between atoms other than H it is C–Cl at 3.49 Å.", "The formation energy is relative to fcc In, graphite, black P (measured enthalpies usually start from red P or else from white P, which lies higher), H₂ molecules and Cl₂ molecules.", "No moments survive from a start with parallel spins.", "The band gap is indirect, from the zone-boundary point k = (0.5, 0, 0) to the zone-boundary point k = (0.5, −0.5, 0.5). The least direct gap lies at a point near k = (0.5, 0, −0.33). Here k is in the reciprocal axes of the conventional cell."]}, "run_times": {"relaxation_and_ground_state": ["The learned potential PET-MAD, first guess at the structure, which DFT may not use (68 atoms): 35 s on 4 vCPUs (Intel Xeon).", "r²SCAN+rVV10 single point, 2 runs (68 atoms, 12 k-points, spin-polarised): 35 to 42 s each on 16 vCPUs (AMD EPYC).", "r²SCAN+rVV10 relaxation, 3 runs (68 atoms): from 40 s (8 k-points, 8 steps) to 70 s (12 k-points, 11 steps) on 16 vCPUs (AMD EPYC), summing to 2.8 min.", "r²SCAN+rVV10 single point with band energies, 3 runs (68 atoms, 12 k-points): from 35 s (bands at 15 k-points) to 2.1 min (bands at 83 k-points) on 16 vCPUs (AMD EPYC), summing to 4.7 min.", "Together these used 2.4 vCPU-hours."]}}